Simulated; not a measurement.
{"formula": "BaIr2GaP", "space_group": "I4mm", "property": "band gap", "method": {"name": "HSE06, without phonons or spin–orbit coupling, but for the values that name the coupling", "program": "dft", "known_error": "In our tests HSE06 closed several narrow gaps, of up to 0.3 eV, and an optical one of 0.75 eV. A zero can also be false where the real crystal has a lower symmetry."}, "values": {"band_gap_eV": 0.0, "band_gap_with_spin_orbit_eV": 0.0}, "structure": {"cell": {"a": 4.1, "c": 12.338}, "sites": [["Ba", "2a", 0, 0, 0], ["Ir", "4b", 0, 0.5, 0.232], ["Ga", "2a", 0, 0, 0.3464], ["P", "2a", 0, 0, 0.6453]], "relaxed_in": "r²SCAN", "starting_structure": "a calculated one from the Open Quantum Materials Database"}, "ground_state": {"method": "r²SCAN", "program": "dft", "energy_above_hull_meV_per_atom": 0, "band_gap_eV": 0.0, "band_gap_with_spin_orbit_eV": 0.0, "magnetic_order": "none"}, "notes_on_the_results": {"notes": ["When HSE06 is made self-consistent with spin–orbit coupling, there is still no gap."]}, "run_times": {"this_property": ["HSE06 single point with band energies (5 atoms, 147 k-points, bands at 6 k-points): 72 s on 16 vCPUs (AMD EPYC).", "r²SCAN+SOC single point with band energies (5 atoms, 256 k-points, with a search for the band edges over many further k-points): 20 s on 16 vCPUs (AMD EPYC).", "HSE06+SOC single point with band energies (5 atoms, 147 k-points, bands at 4 k-points): 4.0 min on 16 vCPUs (AMD EPYC).", "Together these used 88 vCPU-minutes."]}}